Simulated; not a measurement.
{"formula": "V4Ir5Zn", "space_group": "P4/mmm", "property": "magnetic moments under pressure", "method": {"name": "r²SCAN, from cells of slightly less and more volume with the shape and atoms relaxed, at 0 K", "program": "dft", "known_error": "In our tests of r²SCAN on three strongly magnetic metals, the net moment's fall with pressure was within 12% of the measured one in two of them, but three times too small in YFe₂, and in 29 crystals whose d ln m/d ln V was 1 or more, another meta-GGA found no magnetic order in half, and typically differed by a factor of two in the rest."}, "notes": ["The values leave out spin–orbit coupling.", "The remaining notes are on the crystal's structure and ground state.", "r²SCAN can give a metal moments that are too large, or that the real one lacks, and can choose the wrong order."], "caution": "The crystal's structure or ground state is in some doubt; see the notes after the results.", "structure": {"cell": {"a": 2.785, "c": 17.723}, "sites": [["V", "2g", 0, 0, 0.101], ["V", "2g", 0, 0, 0.3045], ["Ir", "1c", 0.5, 0.5, 0], ["Ir", "2h", 0.5, 0.5, 0.2007], ["Ir", "2h", 0.5, 0.5, 0.3978], ["Zn", "1b", 0, 0, 0.5]], "relaxed_in": "r²SCAN", "starting_structure": "a calculated one from the Alexandria database"}, "values": {"log_moment_slope_with_log_volume": 4.93, "hydrostatic_bulk_modulus_GPa": 255}, "ground_state": {"method": "r²SCAN", "program": "dft", "energy_above_hull_meV_per_atom": 30, "magnetic_order": "antiferromagnetic", "kind_of_order_is_decided_in_this_method": false}, "notes_on_the_results": {"notes": ["With 2% less and more volume (steps of 0.02 in ln V), and the shape and atoms relaxed, in the same magnetic order, the pressure changes by +5.34 and −4.87 GPa, which is a bulk modulus of 255 GPa. Each 1% of volume changes a by 0.33% and c by 0.33%.", "The integral of the spin density's size, which is 0.36 μB per atom, changes by −10.56% when squeezed and by +9.15% when stretched, so d ln m/d ln V is 4.93.", "The remaining notes are on the crystal's structure and ground state.", "The magnetic order is undecided, since the lowest states are too close to rank with confidence.", "In its magnetic order, a distortion shifts atoms by up to 0.03 Å, which is averaged out in the structure that is given."]}, "run_times": {"this_property": ["r²SCAN relaxation in a fixed cell, 6 runs (40 atoms, 156 k-points, spin-polarised): from 3.3 min (2 steps) to 11 min (4 steps) on 16 vCPUs, summing to 46 min."]}}